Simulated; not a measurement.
{"formula": "SrCa3Cu", "space_group": "Pm-3m", "property": "electric field gradients and quadrupole couplings", "method": {"name": "r²SCAN", "program": "dft", "known_error": "These runs use the DFT code's usual PAW data, as the ground state did."}, "notes": ["The gradients are for atoms at rest. Vzz is the tensor's principal value of largest size. A coupling is the size of eQVzz/h, for the isotope's tabulated quadrupole moment Q (Stone, IAEA, INDC(NDS)-0833, 2021).", "The gradients are those of the magnetic state, whose order, uneven filling of the orbitals or slight distortion can give a site a gradient or an asymmetry that the structure's symmetry forbids. Where it makes a site's atoms differ, the largest is given. An NQR line leaves out the hyperfine field of that order, which would split it.", "The remaining notes are on the crystal's structure and ground state.", "r²SCAN can give a metal moments that are too large, or that the real one lacks, and can choose the wrong order."], "structure": {"cell": {"a": 5.787}, "sites": [["Sr", "1a", 0, 0, 0], ["Ca", "3c", 0, 0.5, 0.5], ["Cu", "1b", 0.5, 0.5, 0.5]], "relaxed_in": "r²SCAN", "starting_structure": "a calculated one from the Alexandria database"}, "values": {"sites": {"Sr": {"Vzz_1e21_V_per_m2": 0.0}, "Ca": {"Vzz_1e21_V_per_m2": -3.58, "asymmetry": 0.0, "Vzz_axis": "along ⟨100⟩ (towards a neighbouring Cu)", "isotope": "43Ca", "quadrupole_coupling_size_MHz": 3.54, "highest_NQR_line_MHz": 0.758}, "Cu": {"Vzz_1e21_V_per_m2": 0.0}}}, "ground_state": {"method": "r²SCAN", "program": "dft", "energy_above_hull_meV_per_atom": 46, "magnetic_order": "ferrimagnetic"}, "notes_on_the_results": {"notes": ["Among the atoms of Ca, Vzz lies along 3 different directions."]}, "run_times": {"this_property": ["r²SCAN single point with electric field gradients (5 atoms, 2,048 k-points, spin-polarised): 81 s on 4 vCPUs (Intel Xeon).", "r²SCAN single point with electric field gradients on a coarser k-mesh as a check (5 atoms, 11×11×11 k-mesh, spin-polarised): 44 s on 4 vCPUs (Intel Xeon).", "Together these used 8.3 vCPU-minutes."]}}